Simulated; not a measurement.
{"formula": "Sr2Pb2CuFeO6", "space_group": "Pnc2", "property": "magnetic ground state among collinear orders", "method": {"name": "r²SCAN+U (U = 2.5 eV on Fe)", "program": "dft", "known_error": "On oxides and halides with a U in our tests, it told rightly whether a magnet has a net moment or is an antiferromagnet in 158 of 184, missed measured ordered moments by 0.3 μB on average, and gave an order to 10 of 11 that really have none. Its competing phases and elements may have used any of our builds. Put on one zero, their energies agreed within 0.13 meV per atom in nine of ten, but about one magnetic run in fifty ended in another state."}, "notes": ["The moments are spins alone, and a site's is that within a sphere whose radius is about 0.4 of its atom's shortest bond.", "A label such as O2 counts that element's sites, in the structure's order.", "The values with spin–orbit coupling rest on a further run, with no atom moved and the spins started along c. All the others leave it out.", "r²SCAN binds monovalent Cu in oxides too weakly against divalent Cu and the metal, by about 0.1 eV for each Cu atom in our test against measurement. So it makes Cu₂O unstable against CuO and Cu, though the real one is stable.", "In our tests on oxides, the gap in r²SCAN with a U missed measured ones by 0.5 eV on average, and was about as often too wide as too narrow.", "With spin–orbit coupling a gap in r²SCAN+U is usually too narrow, so it needn't be nearer the real one than the gap without."], "caution": "Some of these results are doubtful; see the notes after them.", "values": {"magnetic_order": "antiferromagnetic", "kind_of_order_is_decided_in_this_method": true, "net_moment_μB_per_formula_unit": 0.0, "site_moments_μB": {"Fe": [3.86, -3.86], "O2": [0.05, -0.05]}, "with_spin_orbit": {"sizes_of_spin_moments_μB": {"Fe": 3.86}}, "without_it_on_the_same_k_points": {"sizes_of_spin_moments_μB": {"Fe": 3.86}}, "list_of_orders": [{"order": "the ground state's order (spins opposed in all of the Fe–Fe pairs at 3.92 Å, none at 5.50 Å and all at 12.20 Å)", "energy_meV_per_magnetic_atom": -213}, {"order": "spins opposed in all of the Fe–Fe pairs at 3.92 Å, none at 5.50 Å and none at 12.20 Å", "energy_meV_per_magnetic_atom": -210}, {"order": "spins opposed in half of the Fe–Fe pairs at 3.92 Å, all at 5.50 Å and all at 12.20 Å", "energy_meV_per_magnetic_atom": -121}, {"order": "spins opposed in half of the Fe–Fe pairs at 3.92 Å, none at 5.50 Å and all at 12.20 Å", "energy_meV_per_magnetic_atom": -121}, {"order": "parallel spins", "energy_meV_per_magnetic_atom": 0}]}, "structure": {"cell": {"a": 12.217, "b": 5.567, "c": 5.482}, "sites": [["Sr", "4c", 0.3577, -0.0005, 0], ["Pb", "4c", 0.1461, 0.0118, 0.4881], ["Cu", "2a", 0, 0, 0.0276], ["Fe", "2b", 0.5, 0, 0.4991], ["O", "4c", 0.1463, 0.0785, 0.0463], ["O", "4c", 0.3226, -0.0085, 0.4992], ["O", "4c", 0.4981, 0.2499, 0.2489]], "relaxed_in": "r²SCAN+U (U = 2.5 eV on Fe)", "starting_structure": "a measured one from the Crystallography Open Database"}, "ground_state": {"method": "r²SCAN+U", "program": "dft", "energy_above_hull_meV_per_atom": 5}, "notes_on_the_results": {"notes": ["By their coarse meshes of k-points, the list's energies can be several meV off.", "Spins are opposed in all of the Fe–Fe pairs at 3.91 Å and in none at 5.48 Å. The spins form alternating (120) layers, 2.7 Å apart. The pairs that O bridges at over 140° are Fe–O–Fe at 3.91 Å (179°), all opposed.", "This is the lowest state found from 11 collinear starts. The list's distances and energies, per Fe, are from rougher runs with fewer k-points, on the structure relaxed from parallel spins. With the two compared states relaxed and with the full k-points, this state lies 215 meV per Fe below parallel spins. The list leaves out further states, from −118 up.", "The ground state's band edges weren't searched for again with spin–orbit coupling, so its gap with that may be too wide."]}}